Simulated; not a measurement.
{"formula": "Y2Mg2In", "space_group": "R-3m", "property": "electric field gradients and quadrupole couplings", "method": {"name": "r²SCAN", "program": "dft", "known_error": "In our tests on 74 crystals, 83 quadrupole couplings of various elements lay typically 10% from the measured ones, and within 25% four times in five, though small ones can be far off."}, "notes": ["The gradients are for atoms at rest. Vzz is the tensor's principal value of largest size. A coupling is the size of eQVzz/h, for the isotope's tabulated quadrupole moment Q (Stone, IAEA, INDC(NDS)-0833, 2021).", "Spin–orbit coupling is left out, which can move the gradients at and beside In. In our tests it moved some heavy elements' by next to nothing, and Bi's in Bi₂Se₃ by over half."], "caution": "Some of these results are doubtful; see the notes after them.", "structure": {"cell": {"a": 5.163, "c": 17.443}, "sites": [["Y", "6c", 0, 0, 0.3967], ["Mg", "6c", 0, 0, 0.1825], ["In", "3a", 0, 0, 0]], "relaxed_in": "r²SCAN", "starting_structure": "a calculated one from the Alexandria database"}, "values": {"sites": {"Y": {"Vzz_1e21_V_per_m2": -3.52, "asymmetry": 0.0}, "Mg": {"Vzz_1e21_V_per_m2": 0.76, "asymmetry": 0.0, "isotope": "25Mg", "quadrupole_coupling_size_MHz": 3.65, "highest_NQR_line_MHz": 1.09}, "In": {"Vzz_1e21_V_per_m2": 18.2, "asymmetry": 0.0, "Vzz_axis": "along c (towards a neighbouring Mg)", "isotope": "115In", "quadrupole_coupling_size_MHz": 340, "highest_NQR_line_MHz": 56.6}}}, "ground_state": {"method": "r²SCAN", "program": "dft", "energy_above_hull_meV_per_atom": 87, "magnetic_order": "none"}, "notes_on_the_results": {"notes": ["By Löwdin's projections, In's p orbital along the axis of Vzz holds 0.91 electrons, and the two across it 1.06 each on average. These counts move charge from anions to cations, so they compare only between sites with like neighbours, and to about 0.03 electron. In our tests an imbalance of under 0.2 electron followed the gradient poorly.", "At Y and Mg, a coarser mesh of k-points may change the gradient by up to a quarter, or by 0.04 × 10²¹ V/m² where it is small."]}, "run_times": {"this_property": ["r²SCAN single point with electric field gradients (5 atoms, 3,584 k-points): 9 s on 16 vCPUs (AMD EPYC).", "r²SCAN single point with electric field gradients (5 atoms, 1,600 k-points): 17 s on 4 vCPUs (Intel Xeon).", "r²SCAN single point (5 atoms, 700 k-points): 10 s on 4 vCPUs (Intel Xeon).", "Together these used 4.2 vCPU-minutes."]}}